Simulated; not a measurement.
{"formula": "Sr2Pd3CuGe4", "space_group": "P-4m2", "property": "optical response and colour of a metal", "method": {"name": "r²SCAN", "program": "dft", "known_error": "In our tests on 21 metals, its reflectance near 633 nm missed the measured one by 4 percentage points in the median, but by 19 to 28 in copper, TiN and AuAl₂, and in an earlier test by 38 in VN."}, "notes": ["The spectrum is that of independent particles, without local fields or spin–orbit coupling. The free electrons' damping isn't calculated, but taken as 0.1 eV. The transitions between bands are smeared by 0.1 eV, and their lifetimes, which would smooth peaks and dips, are left out.", "A reflectance is a flat surface's at normal incidence, and the colour is that of its mirror reflection in daylight. They and ε are means over polarisations. The film is free-standing and has that mean ε, and the sunlight is AM1.5G. The sphere is far smaller than the wavelength, and a value for a range is a mean over photon energy. The dip is the lowest clear local minimum from 390 to 750 nm, and its place is only rough.", "The lowest plasmon is taken as the first energy at which ε₁ rises through zero with an ε₂ under 2, or under 5 if that zero is sharp. The strongest peak of energy loss can lie far higher. Over 8 eV ε₁ often grazes zero, so the plasmon can be many eV wide, and another zero could have counted. Its energy hasn't been tested against measurement."], "values": {"unscreened_plasma_energy_of_free_electrons_eV": 4.88, "least_unscreened_plasma_energy_over_polarisations_eV": 4.74, "polarisation_of_plasmon_and_onset": "none, as they are those of the mean ε", "lowest_plasmon_eV": 13.98, "interband_onset_eV": null, "reflectance_percent": {"450 nm": 40, "550 nm": 42, "633 nm": 56, "650 nm": 54}, "permittivity_at_633_nm": {"ε1": -4.7, "ε2": 11}, "dip_in_reflectance": {"wavelength_nm": 490, "reflectance_percent": 34}, "interband_ε2": {"0.5 eV": 60, "0.75 eV": 26, "1 eV": 14, "1.25 eV": 11, "1.5 eV": 10, "2 eV": 9.4, "3 eV": 11, "5 eV": 6.3}, "plasmonic_quality_−ε1/ε2_at_633_nm": 0.45, "colour_CIELAB": {"L*": 72, "a*": 13, "b*": 7, "C*": 14}, "sunlight_absorbed_by_an_opaque_piece_percent": 41, "daylight_through_a_10_nm_film_percent": 51, "width_of_hyperbolic_range_eV": 0.0, "absorption_of_a_small_sphere_in_water_um2_per_um3": {"400 to 700 nm": 24, "700 to 1350 nm": 8.7}, "mean_interband_ε2_from_800_to_2500_nm": 20}, "structure": {"cell": {"a": 4.367, "c": 10.256}, "sites": [["Sr", "2g", 0, 0.5, 0.2531], ["Pd", "1a", 0, 0, 0], ["Pd", "1b", 0.5, 0.5, 0], ["Pd", "1c", 0.5, 0.5, 0.5], ["Cu", "1d", 0, 0, 0.5], ["Ge", "2g", 0, 0.5, 0.6201], ["Ge", "2g", 0, 0.5, 0.8771]], "relaxed_in": "r²SCAN", "starting_structure": "a calculated one, made by putting other elements into a structure from the Materials Project or the Crystallography Open Database and relaxing it with the learned potential PET-OMat"}, "ground_state": {"method": "r²SCAN", "program": "dft", "energy_above_hull_meV_per_atom": 8, "magnetic_order": "none"}, "notes_on_the_results": {"notes": ["The free electrons' plasma energy is 4.88 eV (5.0 across c and 4.7 along c). The mean ε₁ first rises through zero at 2.33 eV, but with an ε₂ of 6.0 that is too damped to count as a plasmon. The lowest zero that is sharp, or has little loss, is the plasmon at 13.98 eV.", "Up to 8 eV, the mean ε₂ of the transitions between bands has a local peak of 12 at 2.9 eV. It is already over 1 at 0.3 eV, the lowest energy that is looked at, so no onset is given. A clear window, in which it stays under 1 just above the plasmon, is looked for only where the plasmon lies under 5 eV.", "At 633 nm, by axis, ε is −2.1 + 11i across c and −10 + 8.9i along c. Depending on the polarisation, it reflects 49% across c and 69% along c, a contrast of 21 points by the unrounded values.", "Between 0.5 and 5 eV, a small sphere of it in water absorbs with its most prominent peak at 2.28 eV, where its cross-section for each volume is 33 μm² per μm³ and ε is −4.6 + 4.9i for the polarisation that absorbs most. By 5 eV that cross-section has risen further, to 58. The sphere's plasmon needs ε₁ near −3.5 and a small ε₂.", "From 2.22 eV to 3.05 eV, ε₁ is negative for one polarisation and positive for another, and that is the widest of several such stretches. But to count as hyperbolic it has to be larger in size than ε₂ in both, and no such range is 0.05 eV wide. Within that stretch it comes nearest at 2.41 eV, where ε is 3.1 + 6.7i across c and −2.5 + 5.3i along c."]}, "run_times": {"this_property": ["r²SCAN single point with independent-particle optics (10 atoms, 294 k-points, 147-point k-mesh for the optics, 160 bands, k·p interpolation between the k-points): 1.9 min on 4 vCPUs (AMD EPYC)."]}}